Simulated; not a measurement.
{"formula": "NbPt4", "space_group": "Imma", "property": "electric field gradients and quadrupole couplings", "method": {"name": "r²SCAN", "program": "dft", "known_error": "These runs use's own PAW data, which differ from the ground state's."}, "notes": ["The gradients are for atoms at rest. Vzz is the tensor's principal value of largest size. A coupling is the size of eQVzz/h, for the isotope's tabulated quadrupole moment Q (Stone, IAEA, INDC(NDS)-0833, 2021). A site's number counts its element's sites in the structure's order.", "Spin–orbit coupling is left out, which can move the gradients at and beside Pt. In our tests it moved some heavy elements' by next to nothing, and Bi's in Bi₂Se₃ by over half."], "caution": "Some of these results are doubtful; see the notes after them.", "structure": {"cell": {"a": 4.004, "b": 5.539, "c": 14.365}, "sites": [["Nb", "4e", 0, 0.25, 0.3907], ["Pt", "4a", 0, 0, 0], ["Pt", "4e", 0, 0.25, 0.589], ["Pt", "8h", 0, 0.0039, 0.8127]], "relaxed_in": "r²SCAN", "starting_structure": "a calculated one from the Alexandria database"}, "values": {"sites": {"Nb": {"Vzz_1e21_V_per_m2": 4.24, "asymmetry": 0.11, "isotope": "93Nb", "quadrupole_coupling_size_MHz": 32.8, "highest_NQR_line_MHz": 5.46}, "Pt1": {"Vzz_1e21_V_per_m2": -9.75, "asymmetry": 0.19, "Vzz_axis": "at 34° to its shortest bond (to Pt)"}, "Pt2": {"Vzz_1e21_V_per_m2": -9.2, "asymmetry": 0.22, "Vzz_axis": "along a"}, "Pt3": {"Vzz_1e21_V_per_m2": -8.97, "asymmetry": 0.77, "Vzz_axis": "towards a neighbouring Pt"}}}, "ground_state": {"method": "r²SCAN", "program": "dft", "energy_above_hull_meV_per_atom": 75, "magnetic_order": "none"}, "notes_on_the_results": {"notes": ["By Löwdin's projections in the DFT code, Pt1's d orbitals hold 8.95 electrons, and dxy + dx²−y² − (dxz + dyz)/2 − dz² is 0.00, with z along the axis of Vzz; Pt2's d orbitals hold 8.92 electrons, and dxy + dx²−y² − (dxz + dyz)/2 − dz² is 0.00, with z along the axis of Vzz; Pt3's d orbitals hold 8.91 electrons, and dxy + dx²−y² − (dxz + dyz)/2 − dz² is −0.06, with z along the axis of Vzz. These counts move charge from anions to cations, so they compare only between sites with like neighbours, and to about 0.03 electron. A positive imbalance makes Vzz more positive, but uneven p orbitals, which aren't counted, often outweigh it.", "The gradient at Pt1, Pt2 and Pt3 is what is left of large parts that cancel.", "At Nb, a coarser mesh of k-points may change the gradient by up to a quarter, or by 0.04 × 10²¹ V/m² where it is small.", "We haven't compared a gradient at Pt1, Pt2 and Pt3 with measurement, so the known error doesn't cover it."]}, "run_times": {"this_property": ["r²SCAN single point with electric field gradients (10 atoms, 2,560 k-points): 21 s on 16 vCPUs (AMD EPYC).", "r²SCAN single point with electric field gradients on a coarser k-mesh as a check (10 atoms, 1,296 k-points): 99 s on 4 vCPUs (Intel Xeon).", "r²SCAN single point (10 atoms, 560 k-points): 48 s on 4 vCPUs (Intel Xeon).", "Together these used 15 vCPU-minutes."]}}